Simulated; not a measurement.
{"formula": "BaMg3Pb2", "space_group": "C2/m", "property": "Bader charges", "method": {"name": "r²SCAN, with Bader's analysis of the density", "program": "our DFT code", "known_error": "In our tests on over 100 crystals, our DFT code's and VASP's mean charges of an element differed by 0.01 e in the median, and by about 0.3 e at most, in perchlorates, where our DFT code's match a calculation with all the electrons."}, "notes": ["Sites are numbered by element in the order of the structure's list, and are given only where an element's atoms differ by 0.05 e or more.", "A Bader charge is not an oxidation state: in a salt it's usually smaller, and in an alloy it also counts how the atoms share the space.", "Our own script averages the atoms' charges, and gives any maximum of the density on a bond between two like atoms of a non-metal or metalloid to those atoms.", "Electrons between the atoms, as in an electride, count as an atom's unless the density has a maximum there.", "The values leave out spin–orbit coupling."], "structure": {"cell": {"a": 18.394, "b": 4.783, "c": 9.093, "beta": 115.66}, "sites": [["Ba", "4i", 0.141, 0, 0.0541], ["Mg", "4i", 0.0488, 0, 0.3896], ["Mg", "4i", 0.3146, 0, 0.545], ["Mg", "4i", 0.4105, 0, 0.3471], ["Pb", "4i", 0.2022, 0, 0.7024], ["Pb", "4i", 0.483, 0, 0.812]], "relaxed_in": "r²SCAN", "starting_structure": "a calculated one from the Alexandria database"}, "values": {"mean_charges_e": {"Ba": 1.27, "Mg": 1.25, "Pb": -2.51}, "charges_of_unlike_sites_e": {"Mg1": 1.21, "Mg2": 1.36, "Mg3": 1.19, "Pb1": -2.73, "Pb2": -2.3}, "mean_basin_volumes_Å3": {"Ba": 31.8, "Mg": 10.9, "Pb": 57.9}}, "ground_state": {"method": "r²SCAN", "program": "our DFT code", "energy_above_hull_meV_per_atom": 16, "magnetic_order": "none"}, "notes_on_the_results": {"notes": ["The remaining notes are on the crystal's structure and ground state.", "Spin–orbit coupling takes the ground state's density of states at the Fermi level from 0.29 to 0.36 per eV per atom."]}, "run_times": {"this_property": ["Our DFT code, r²SCAN single point with Bader charges (12 atoms, 288 k-points): 25 s on 16 vCPUs (Intel Xeon)."]}}